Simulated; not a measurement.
{"property": "capture of carriers at a defect's level", "host": "rutile GeO₂", "formula": "GeO2", "space_group": "P4_2/mnm", "defect": "Rh on a site of Ge", "symbol": "Rh_Ge", "level": "(0/-1)", "series": ["Capture at the levels of Rh_Ge in rutile GeO₂", "Capture at the (0/-1) level of Rh_Ge in rutile GeO₂, alone and with a neighbouring defect", "Capture at the (0/-1) level of defects on a site of Ge in rutile GeO₂", "Capture at the (0/-1) level of Rh on a cation's site, in several hosts"], "method": "Every value is calculated by DFT, and not measured, in our plane-wave PAW DFT code. Each is under its method's name: the screened hybrid HSE06; DD-r²SCAN, which is r²SCAN with a share of 1/ε∞ = 0.249 of unscreened exact exchange; the middle-range hybrid HISS; or plain r²SCAN, whose gap is too narrow. The cell has 144 sites, on r²SCAN's lattice, with one mean-value k-point and smooth cutoffs centred on 510 eV (HSE06 and HISS) and 540 eV (DD-r²SCAN and r²SCAN). Each charge's start came from a search of many sites, shapes and spins in r²SCAN and HSE06. HSE06 relaxed those starts. To find two states that a downhill path joins, one charge's structure is then given the other charge and relaxed. Each method relaxed both states at those spins, and followed each along the line through the minima, with closed shells kept unpolarised. Lower electronic states were searched for at both minima's structures, and not at the other points. The points take a looser SCF tolerance than the default, which moved a test's energy by under 0.2 meV. Where the carrier leaves its orbital on the defect, the difference of the two curves is extended as a straight line. Levels have Kumagai and Oba's correction (Phys. Rev. B 89, 195205), and count from that method's own band edges. The ions beyond the cell are added, as a second vibration that a point charge displaces, to the relaxation energies, Huang–Rhys factors, light, barriers and cross-sections. Cross-sections follow Alkauskas, Yan and Van de Walle (Phys. Rev. B 90, 075202), on each method's anharmonic curves. All take HSE06's electron–phonon coupling with the bands within 26 meV of the edge, uncorrected for the cell's charge, and a point charge's Sommerfeld factor at HSE06's harmonic mean mass. That analysis is by our own code. There is no spin–orbit coupling, dispersion term, vibrational entropy or narrowing of the gap by vibrations.", "lab_check": {"result": "This kind missed most of the marks that were set before it was compared with measurements. Only its levels passed. The figures are HSE06's, mostly for Si, Ge and GaN, and no gate oxide or silicon nitride was checked.", "levels": "Passed in HSE06 and DD-r²SCAN, and missed in the other two. 55 of 57 were found, and missed by 0.13 eV on average (10% of the gap), and by up to 0.67. DD-r²SCAN's missed by 0.13, HISS's by 0.18 and r²SCAN's by 0.28. Differences within a host missed by 0.14 eV, which is 90% of their mean size, though those over 0.2 eV had the right sign in 93% of pairs. The only three in oxides (Ga₂O₃ and ZnO) were all about 0.4 eV too shallow (34 to 71% of their depth). HSE06's gaps of GaN and AlN are 8% too narrow, and the other hybrids' 5 to 16% too wide. Oxides' gaps may be further off.", "relaxation_energies": "Missed. 20 were too large by 0.17 eV on average (53% of the measured mean), as an offset and not a factor, and the other hybrids' were larger still. In GaN about 0.07 eV of that comes from how the measured ones are defined. Changes within a host were good to 28%, and those over 0.1 eV had the right sign in 96% of pairs. Ten phonon energies were 37% too low, largely as they leave out the ions beyond the cell.", "light": "Missed. All 16 energies were too low, by 0.45 eV on average (17%; DD-r²SCAN's missed by 12% and HISS's by 11%) and by up to 1.3 in ZnO, though changes over 0.2 eV within a host all had the right sign. Ten widths in GaN were within 11% on average, but their order was unreliable.", "cross_sections": "Missed badly. 30 of 44 got a value. The 16 that release under three times their relaxation energy were off by a median factor of 10, and by up to 10⁵. The other 14 were off by a median factor of about 6,000, and by up to 10¹⁰ or more, nearly all too low, as were all 7 at attractive centres.", "barriers": "Missed. The cross-sections' own had a value for only 11, which missed by 0.02 eV on average, or as much as their size. Of the 16 classical barriers on the curves, 8 were under 0.1 eV, and the rest were 0.12 to 2.3 eV. So a high barrier or a small cross-section here doesn't show that the real capture is slow."}, "known_error": "A random sample, of 69 levels of 25 defects, was repeated in HSE06 in a cell about twice as large, at one k-point. In gaps over 2 eV the levels moved by 0.3% of the gap on average, the relaxation energies by 1.5% of their mean and the barriers by 5% of theirs. In narrower gaps those were 1.3%, 7% and 27%, the last mostly in a few cases. Cross-sections typically moved under twofold, but at worst by over 10⁵ (in Ge). By the later, fuller set of those repeats, about one in nine distances between the minima, and one in seven Huang–Rhys factors, moved by 10% or more. Searching 26 crossings in all coordinates changed their barriers by about 20% of their mean, and lowered 5 by over 0.1 eV. In a small cell, VASP's HSE06 repeated 172 sums of the two relaxation energies to 0.3% of their mean in the wider gaps, and to 0.5% in the narrower. In one more it ended in another electronic state, and was 55% higher. A barrier that rests on an extended curve is rough. Searching 47 defects again, with three times the random moves, found a state that was over 0.1 eV lower at 5 of their 154 stable charges (3%), all in oxides.", "definitions": "Q is the mass-weighted distance along the straight line from the higher charge's minimum (x = 0) to the lower's (x = 1). A charge's relaxation energy is its energy at the other's structure above its own minimum. Its phonon energy is from the cell's curvature along Q about that minimum, and its Huang–Rhys factor counts the phonons in its relaxation. A barrier on the curves is the least classical energy at which the two states meet, with the carrier at its band's edge. Tunnelling or a crossing off the line can make a real activation energy far lower, and a repulsive centre's field adds to it. Marcus's is (released − λ)²/4λ, for the mean relaxation energy λ, where the two are within twofold. A capture is inverted if it releases more than the final charge's relaxation energy. Light's energies are vertical ones, between the level and that band's edge. They're given where they lie in the gap and both charges keep the carrier on the defect, and don't show that it glows. A width is at half height, for a Gaussian. It takes one vibration along the line for all those in the cell, and so is narrower than they would give wherever soft and stiff ones both take part. A cross-section is for direct capture by many phonons alone, into one final structure, and is the coefficient over √(3kT/m), with the density-of-states mass. It leaves out capture through excited or hydrogen-like states, other vibrations, Auger capture and light, so a real one can be far larger. The carrier is taken to be in its band, though many oxides trap holes by themselves. A host's atom between the sites, with an empty site beside it, has sometimes just swung aside by about 1 Å, with its bonds whole. A small v is a vacancy.", "band_gap_eV": {"HSE06": 3.77, "DD-r²SCAN": 5.0, "HISS": 5.04, "r²SCAN": 2.5}, "level_above_valence_band_eV": {"HSE06": 1.92, "DD-r²SCAN": 2.41, "HISS": 2.26, "r²SCAN": 1.37}, "distance_between_the_minima_u½Å": {"HSE06": 0.8, "DD-r²SCAN": 0.82, "HISS": 0.84, "r²SCAN": 0.77}, "longest_move_of_an_atom_Å": {"HSE06": 0.06, "DD-r²SCAN": 0.06, "HISS": 0.06, "r²SCAN": 0.05}, "part_of_each_relaxation_energy_from_ions_beyond_the_cell_eV": 0.32, "states": [{"charge": 0, "net_spin_μB": 1, "structure_in_HSE06": "One Rh lies on a 6-fold site of Ge, with 6 O at 1.93 to 1.95 Å.", "relaxation_energy_eV": {"HSE06": 0.73, "DD-r²SCAN": 0.76, "HISS": 0.8, "r²SCAN": 0.66}, "phonon_energy_meV": {"HSE06": 72, "DD-r²SCAN": 74, "HISS": 75, "r²SCAN": 69}, "Huang_Rhys_factor": {"HSE06": 9.2, "DD-r²SCAN": 9.5, "HISS": 9.8, "r²SCAN": 8.5}}, {"charge": -1, "net_spin_μB": 0, "structure_in_HSE06": "One Rh lies on a 6-fold site of Ge, with 6 O at 1.98 to 1.99 Å.", "relaxation_energy_eV": {"HSE06": 0.74, "DD-r²SCAN": 0.78, "HISS": 0.81, "r²SCAN": 0.68}, "phonon_energy_meV": {"HSE06": 74, "DD-r²SCAN": 75, "HISS": 77, "r²SCAN": 71}, "Huang_Rhys_factor": {"HSE06": 9.2, "DD-r²SCAN": 9.6, "HISS": 9.9, "r²SCAN": 8.5}}], "electron_capture": {"reaction": "Rh_Ge(0) + e⁻ → Rh_Ge(-1)", "centre": "neutral", "energy_released_eV": {"HSE06": 1.85, "DD-r²SCAN": 2.59, "HISS": 2.78, "r²SCAN": 1.13}, "barrier_on_the_curves_eV": {"r²SCAN": 0.08}, "Marcus's_barrier_eV": {"HSE06": 0.42, "DD-r²SCAN": 1.08, "HISS": 1.21, "r²SCAN": 0.08}, "emitted_light_eV": {"HSE06": 1.11, "DD-r²SCAN": 1.81, "HISS": 1.96, "r²SCAN": 0.46}, "its_width_at_0_K_eV": {"HSE06": 0.58, "DD-r²SCAN": 0.59, "HISS": 0.61}, "absorbed_light_that_frees_the_carrier_eV": {"HSE06": 2.58, "DD-r²SCAN": 3.35, "HISS": 3.57, "r²SCAN": 1.8}, "doubts_on_the_cross_section": "The coupling along the line is very weak, as it is where symmetry forbids it, so other vibrations, or a band just past the edge, may carry the capture.", "direct_multiphonon_cross_section_at_300_K_cm²": {"HSE06": "under 1e-24", "DD-r²SCAN": "under 1e-24", "HISS": "under 1e-24", "r²SCAN": 2.4e-24}, "in_HSE06": {"coupling_eV_per_u½Å": 0.0, "coupling_taken_at": "Rh_Ge(-1)", "Sommerfeld_factor_at_300_K": 1.0}}, "hole_capture": {"reaction": "Rh_Ge(-1) + h⁺ → Rh_Ge(0)", "centre": "attractive", "energy_released_eV": {"HSE06": 1.92, "DD-r²SCAN": 2.41, "HISS": 2.26, "r²SCAN": 1.37}, "Marcus's_barrier_eV": {"HSE06": 0.48, "DD-r²SCAN": 0.88, "HISS": 0.66, "r²SCAN": 0.18}, "emitted_light_eV": {"HSE06": 1.19, "DD-r²SCAN": 1.65, "HISS": 1.47, "r²SCAN": 0.71}, "its_width_at_0_K_eV": {"HSE06": 0.57, "DD-r²SCAN": 0.58, "HISS": 0.6, "r²SCAN": 0.54}, "absorbed_light_that_frees_the_carrier_eV": {"HSE06": 2.66, "DD-r²SCAN": 3.19, "HISS": 3.07, "r²SCAN": 2.05}, "doubts_on_the_cross_section": "An attractive centre often captures much faster through its hydrogen-like states.", "direct_multiphonon_cross_section_at_300_K_cm²": {"HSE06": 2.9e-17, "DD-r²SCAN": 1.5e-19, "HISS": 2.3e-18, "r²SCAN": 2.1e-15}, "its_range_among_the_hybrids_in_decades": 2.3, "in_HSE06": {"coupling_eV_per_u½Å": 0.049, "coupling_taken_at": "Rh_Ge(0)", "Sommerfeld_factor_at_300_K": 14.0, "coefficient_at_300_K_cm³_per_s": 3e-10, "cross_section_cm²": {"150 K": 4e-17, "450 K": 3.9e-17}, "its_activation_energy_near_300_K_eV": 0.01}}, "agreement_between_methods": {"the_level_lies": {"in the gap's upper half": "HSE06 and r²SCAN", "in the gap's lower half": "DD-r²SCAN and HISS"}, "the_lower_barrier_on_the_curves_is": {"the electron's": "HSE06 and r²SCAN", "the hole's": "DD-r²SCAN and HISS"}, "the_electron's_capture_is": {"inverted": "HSE06, DD-r²SCAN, HISS and r²SCAN"}, "the_hole's_capture_is": {"inverted": "HSE06, DD-r²SCAN, HISS and r²SCAN"}, "range_of_λ_among_the_hybrids_as_percent_of_its_mean": 9}, "atoms_in_HSE06": {"orbital_that_takes_the_carrier": "By Löwdin's projections at x = 0.5 and one k-point, which can make like atoms differ, it has 66% on Rh1 (mostly d), 8% on O2 (mostly p) and 8% on O1 (mostly p), and 0% on the half of the atoms that is furthest from the defect.", "bonds_and_near_distances_that_change_most_Å_from_0_to_-1": ["O1–Rh1 1.931 → 1.986", "O2–Rh1 1.931 → 1.986", "O2–Ge4 1.883 → 1.833", "O1–Ge3 1.883 → 1.833", "Ge1–O2 1.883 → 1.833", "O1–Ge2 1.883 → 1.833"], "columns": "atom | place at x = 0, in Å from the defect's middle | move to x = 1, in Å | moments at x = 0 and 1, in μB | Bader charges likewise", "nearest_atoms": ["Rh1 | 0.00 0.00 0.00 | 0.00 0.00 0.00 | 0.68 0.00 | 1.81 1.52", "O3 | 0.87 0.87 -1.51 | 0.01 0.01 -0.03 | 0.03 0.00 | -1.19 -1.24", "O4 | -0.87 -0.87 1.51 | -0.01 -0.01 0.03 | 0.03 0.00 | -1.19 -1.24", "O5 | -0.87 -0.87 -1.51 | -0.01 -0.01 -0.03 | 0.03 0.00 | -1.19 -1.24", "O6 | 0.87 0.87 1.51 | 0.01 0.01 0.03 | 0.03 0.00 | -1.19 -1.24", "Ge1 | 2.21 -2.21 1.45 | 0.00 0.00 -0.01 | 0.00 0.00 | 2.63 2.63", "Ge2 | -2.21 2.21 -1.45 | 0.00 0.00 0.01 | 0.00 0.00 | 2.63 2.63", "Ge3 | -2.21 2.21 1.45 | 0.00 0.00 -0.01 | 0.00 0.00 | 2.63 2.63", "Ge4 | 2.21 -2.21 -1.45 | 0.00 0.00 0.01 | 0.00 0.00 | 2.63 2.63", "O7 | 3.06 -3.06 0.00 | 0.02 -0.02 0.00 | 0.00 0.00 | -1.31 -1.32"]}, "curves_in_HSE06": {"columns": "x | Q in u½Å | the cell's energy in eV above its own minimum, of Rh_Ge(0) | of Rh_Ge(-1). Brackets mark a point that the curve leaves out, as one charge's electrons are changing their state there or before it, and a dash one that wasn't obtained.", "points": ["-2.53 | -2.03 | 2.603 | 5.105", "-1.86 | -1.49 | 1.401 | 3.361", "-1.22 | -0.98 | 0.600 | 2.031", "-0.59 | -0.47 | 0.140 | 1.046", "0.00 | 0.00 | 0.000 | 0.417", "0.25 | 0.20 | 0.025 | 0.235", "0.50 | 0.40 | 0.101 | 0.105", "0.75 | 0.60 | 0.228 | 0.026", "1.00 | 0.80 | 0.406 | 0.000", "1.58 | 1.27 | 1.011 | 0.141", "2.19 | 1.76 | 1.948 | 0.603", "2.80 | 2.25 | (3.182) | 1.404", "3.45 | 2.77 | – | 2.605"]}, "host_crystal": {"primitive_cell_Å": ["0.0000 0.0000 2.8701", "4.4116 0.0000 0.0000", "0.0000 4.4116 0.0000"], "supercell_matrix": [[3, 0, 2], [-3, 2, 0], [-3, 0, 2]], "nearest_image_Å": 12.3, "means_over_directions_in_r²SCAN": {"optical_permittivity": 4.02, "static_permittivity": 13.1, "mean_longitudinal_optical_phonon_meV": 91}, "masses_of_one_band_and_valley_in_HSE06": {"electron": {"density_of_states": 0.27, "harmonic_mean": 0.27}, "hole": {"density_of_states": 1.3, "harmonic_mean": 1.3}}}, "run_times": ["HSE06 relaxation and search for lower electronic states in our DFT code, 3 runs (144 atoms): 19 to 30 s each on one H100.", "HSE06 in our DFT code: both charges' relaxations, the points of both curves, and the searches for lower electronic states (144 atoms): 188 s on one H100.", "HSE06 relaxation of the perfect supercell, and band edges in the primitive cell, in our DFT code (144 atoms): 15 s on one H100.", "HSE06 electron–phonon couplings with the band edges in our DFT code (144 atoms): 118 s on one H100.", "DD-r²SCAN in our DFT code: both charges' relaxations, the points of both curves, and the searches for lower electronic states (144 atoms): 252 s on one H100.", "DD-r²SCAN relaxation of the perfect supercell, and band edges in the primitive cell, in our DFT code (144 atoms): 16 s on one H100.", "HISS in our DFT code: both charges' relaxations, the points of both curves, and the searches for lower electronic states (144 atoms): 229 s on one H100.", "HISS relaxation of the perfect supercell, and band edges in the primitive cell, in our DFT code (144 atoms): 26 s on one H100.", "r²SCAN in our DFT code: both charges' relaxations, the points of both curves, and the searches for lower electronic states (144 atoms): 652 s on 32 vCPUs (AMD EPYC 9755).", "r²SCAN relaxation of the perfect supercell, and band edges in the primitive cell, in our DFT code (144 atoms): 33 s on 32 vCPUs (Intel Xeon)."]}